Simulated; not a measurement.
{"formula": "Y2CuZn2", "space_group": "C2/m", "property": "surface energy and work function", "of": {"face": "(2 0 -1)", "termination": "Y2Zn, with Zn at 0.81 Å beneath it as cut"}, "method": {"name": "r²SCAN on a slab", "program": "dft", "known_error": "In our r²SCAN tests, work functions were 0.2 eV too low on average and up to 0.7 (37 faces of 16 crystals), and five elements' mean surface energies within 21% of measurement; compounds' are untested."}, "notes": ["The surface stress is rough: in our test on one face of a metal, it went from 0.8 to 1.9 N/m with the mesh and the thickness.", "The cut breaks 16.8 Y–Y (3.62 to 3.68 Å), 14.4 Y–Zn (2.90 to 3.17 Å), 4.8 Y–Cu (2.92 Å) and 2.4 Zn–Zn (2.56 Å) bonds per nm², for the two new faces together.", "The slab is bare and stoichiometric. A learned potential (PET-OMat) chose its cut and starting positions, from which r²SCAN relaxed it. A reconstruction may have been missed, and no other thickness was tried."], "structure": {"cell": {"a": 9.867, "b": 4.417, "c": 10.554, "beta": 116.75}, "sites": [["Y", "4i", 0.0163, 0, 0.336], ["Y", "4i", 0.2, 0, 0.112], ["Cu", "4i", 0.2733, 0, 0.651], ["Zn", "4i", 0.3547, 0, 0.4364], ["Zn", "4i", 0.4963, 0, 0.1166]], "relaxed_in": "r²SCAN", "starting_structure": "a calculated one from the Alexandria database", "slab": {"atoms": 30, "thickness_A": 14.8, "surface_cell": {"a": 4.42, "b": 9.68, "gamma": 76.8}}}, "values": {"surface_energy_J_per_m2": 1.02, "work_function_eV": 2.85, "tensile_surface_stress_averaged_over_directions_N_per_m": 1.1, "outer_atoms_move_out_from_slab_middle_A": {"Zn": -0.19, "Y": -0.1}}, "ground_state": {"method": "r²SCAN", "program": "dft", "energy_above_hull_meV_per_atom": 28, "magnetic_order": "none"}, "run_times": {"this_property": ["The learned potential PET-OMat, first guess at the structure, which DFT may not use (10 atoms): 8 s on 4 vCPUs (AMD EPYC).", "The learned potential PET-OMat, screening and relaxations of candidate slabs, 3 runs (at most 112 atoms): from 33 s (1 face) to 4.0 min (14 faces) on 16 vCPUs (AMD EPYC), summing to 5.1 min.", "r²SCAN relaxation in a fixed cell, 3 runs (cell with vacuum, 5 steps): from 36 s (50 atoms, 16 k-points) to 38 s (20 atoms, 81 k-points) on 16 vCPUs, summing to 1.9 min.", "r²SCAN single point, 6 runs: from 13 s (10 atoms, 1,080 k-points) to 53 s (50 atoms, 36 k-points, cell with vacuum) on 16 vCPUs, summing to 3.6 min.", "Together these used 2.8 vCPU-hours.", "These runs were for 3 cuts of its faces together."]}}